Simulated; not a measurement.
{"formula": "Nb2Zn", "space_group": "P4_2/mnm", "property": "Bader charges", "method": {"name": "r²SCAN, with Bader's analysis of the density", "program": "our DFT code", "known_error": "In our tests on over 100 crystals, our DFT code's and VASP's mean charges of an element differed by 0.01 e in the median, and by about 0.3 e at most, in perchlorates, where our DFT code's match a calculation with all the electrons."}, "notes": ["Sites are numbered by element in the order of the structure's list, and are given only where an element's atoms differ by 0.05 e or more.", "A Bader charge is not an oxidation state: in a salt it's usually smaller, and in an alloy it also counts how the atoms share the space.", "Our own script averages the atoms' charges, and gives any maximum of the density on a bond between two like atoms of a non-metal or metalloid to those atoms.", "Electrons between the atoms, as in an electride, count as an atom's unless the density has a maximum there."], "structure": {"cell": {"a": 9.796, "c": 5.163}, "sites": [["Nb", "4f", 0.3979, 0.3979, 0], ["Nb", "8i", 0.1299, 0.4633, 0], ["Nb", "8j", 0.183, 0.183, 0.2504], ["Zn", "2a", 0, 0, 0], ["Zn", "8i", 0.0672, 0.7452, 0]], "relaxed_in": "r²SCAN", "starting_structure": "a calculated one from the Alexandria database"}, "values": {"mean_charges_e": {"Nb": 0.33, "Zn": -0.67}, "charges_of_unlike_sites_e": {"Nb1": 0.39, "Nb2": 0.29, "Nb3": 0.35, "Zn1": -0.61, "Zn2": -0.68}, "mean_basin_volumes_Å3": {"Nb": 17.1, "Zn": 15.4}}, "ground_state": {"method": "r²SCAN", "program": "our DFT code", "energy_above_hull_meV_per_atom": 14, "magnetic_order": "none"}, "run_times": {"this_property": ["Our DFT code, r²SCAN single point with Bader charges (30 atoms, 180 k-points): 42 s on 16 vCPUs (Intel Xeon)."]}}